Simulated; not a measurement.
{"formula": "La3Co4Si4", "space_group": "Immm", "property": "electric field gradients and quadrupole couplings", "method": {"name": "r²SCAN", "program": "dft", "known_error": "In our tests on 74 crystals, none a known magnet or with a U, 83 quadrupole couplings lay typically 10% from the measured ones, but small ones can be far off, and in four salts with nearly degenerate d orbitals Fe's Mössbauer splittings were mostly 1.6 to 3 times too large."}, "notes": ["The gradients are for atoms at rest. Vzz is the tensor's principal value of largest size. A coupling is the size of eQVzz/h, for the isotope's tabulated quadrupole moment Q (Stone, IAEA, INDC(NDS)-0833, 2021). A site's number counts its element's sites in the structure's order.", "The gradients are those of the magnetic state, whose order, uneven filling of the orbitals or slight distortion can give a site a gradient or an asymmetry that the structure's symmetry forbids. Where it makes a site's atoms differ, the largest is given. An NQR line leaves out the hyperfine field of that order, which would split it.", "The remaining notes are on the crystal's structure and ground state.", "r²SCAN puts the magnetic metals Cr, Fe and Co too low in energy beside many of their compounds, so one that has been made can seem unstable, most of all where that element is among its competing phases.", "r²SCAN can give a metal moments that are too large, or that the real one lacks, and can choose the wrong order."], "caution": "Some of these results are doubtful; see the notes after them.", "values": {"sites": {"La1": {"Vzz_1e21_V_per_m2": -6.08, "asymmetry": 0.25, "isotope": "139La", "quadrupole_coupling_size_MHz": 30.3, "highest_NQR_line_MHz": 6.45}, "La2": {"Vzz_1e21_V_per_m2": 7.23, "asymmetry": 0.9, "isotope": "139La", "quadrupole_coupling_size_MHz": 36.0, "highest_NQR_line_MHz": 7.04}, "Co1": {"Vzz_1e21_V_per_m2": -1.1, "asymmetry": 0.04, "Vzz_axis": "along c", "isotope": "59Co", "quadrupole_coupling_size_MHz": 11.2, "highest_NQR_line_MHz": 2.4}, "Co2": {"Vzz_1e21_V_per_m2": 7.4, "asymmetry": 0.09, "Vzz_axis": "along b", "isotope": "59Co", "quadrupole_coupling_size_MHz": 75.2, "highest_NQR_line_MHz": 16.1}, "Si1": {"Vzz_1e21_V_per_m2": -2.44, "asymmetry": 0.51}, "Si2": {"Vzz_1e21_V_per_m2": -0.62, "asymmetry": 0.42}}}, "structure": {"cell": {"a": 4.097, "b": 4.202, "c": 23.415}, "sites": [["La", "2a", 0, 0, 0], ["La", "4j", 0.5, 0, 0.1508], ["Co", "4i", 0, 0, 0.2486], ["Co", "4j", 0.5, 0, 0.399], ["Si", "4i", 0, 0, 0.4475], ["Si", "4j", 0.5, 0, 0.2961]], "relaxed_in": "r²SCAN", "starting_structure": "a calculated one from the Alexandria database"}, "ground_state": {"method": "r²SCAN", "program": "dft", "energy_above_hull_meV_per_atom": 103, "magnetic_order": "antiferromagnetic"}, "notes_on_the_results": {"notes": ["At Co1, a coarser mesh of k-points changes the gradient by 9%.", "By Löwdin's projections, Co1's d orbitals hold 7.97 electrons, and dxy + dx²−y² − (dxz + dyz)/2 − dz² is −0.25, with z along the axis of Vzz; Co2's d orbitals hold 7.91 electrons, and dxy + dx²−y² − (dxz + dyz)/2 − dz² is −0.09, with z along the axis of Vzz. These counts move charge from anions to cations, so they compare only between sites with like neighbours, and to about 0.03 electron. A positive imbalance makes Vzz more positive, but uneven p orbitals, which aren't counted, often outweigh it.", "At La1, La2, Si1 and Si2, a coarser mesh of k-points may change the gradient by up to a quarter, or by 0.04 × 10²¹ V/m² where it is small.", "Where the asymmetry is near 1, Vzz's sign and axis say little.", "The remaining notes are on the crystal's structure and ground state.", "Another structure of this formula, one from Alexandria in space group I-43m, lies 58 meV per atom below the crystal."]}, "run_times": {"this_property": ["r²SCAN single point with electric field gradients, 2 runs (22 atoms, spin-polarised): 99 s (240 k-points) and 2.5 min (484 k-points) on 16 vCPUs (Intel Xeon).", "r²SCAN single point (22 atoms, 240 k-points, spin-polarised): 1.8 min on 16 vCPUs (Intel Xeon).", "Together these used 96 vCPU-minutes."]}}